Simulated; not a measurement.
{"formula": "Hf4C3S", "space_group": "P6_3/mmc", "property": "relaxed structure and formation energy", "method": {"name": "r²SCAN", "program": "dft", "known_error": "On alloys and other crystals with few anions or none in our tests, it missed measured formation enthalpies by 0.05 eV per atom and volumes by 1.5% on average. Its competing phases and elements may have used any of our builds. Put on one zero, their energies agreed within 0.13 meV per atom in nine of ten, but about one magnetic run in fifty ended in another state."}, "notes": ["A learned potential took the relaxation's first steps, and DFT finished it. No distortion of lower symmetry was looked for, except any that an order of spins or orbitals brings, so the crystal may be unstable against one.", "The values with spin–orbit coupling rest on a further run, with no atom moved. All the others leave it out.", "The hull is built from a list of measured and predicted phases of these elements, in the same method. Most of those were relaxed by a learned potential and then loosely by DFT, which in a few left the potential's cell as it was.", "In our tests the cohesive energies of 22 transition metals missed by 0.4 eV per atom on average, and a compound carries its elements' errors in proportion.", "The states at the Fermi level are averaged over about 0.1 eV.", "A label such as Hf1 counts that element's sites, in the structure's order.", "Our list of phases has no other structure of this formula, so none was compared."], "values": {"formation_energy_eV_per_atom": -1.278, "energy_above_hull_meV_per_atom": 14, "cohesive_energy_eV_per_atom": 7.68, "band_gap_eV": 0.0, "states_at_fermi_level_per_eV_per_atom": 0.22, "unenhanced_sommerfeld_coefficient_mJ_per_K2_per_mol_of_atoms": 0.53, "density_g_per_cm3": 11.85, "volume_Å3_per_atom": 13.7, "magnetic_order": "none", "formation_energy_with_spin_orbit_eV_per_atom": -1.278, "band_gap_with_spin_orbit_eV": 0.0, "states_at_fermi_level_with_spin_orbit_per_eV_per_atom": 0.22, "dimensions_of_bonding": 3, "is_polar": false, "nearest_neighbours_Å": {"Hf–C": 2.23, "Hf–S": 2.67}, "neighbours": {"Hf1": "3 C at 2.23 Å, 3 S at 2.67 Å and 10 Hf (3 at 3.20, 6 at 3.34 and 1 at 3.70 Å) [HfC₃S₃ octahedron, angles 77 to 97°]", "Hf2": "6 C (3 at 2.31 and 3 at 2.40 Å) and 12 Hf (3 at 3.19, 3 at 3.20 and 6 at 3.34 Å) [HfC₆ octahedron]", "C1": "6 Hf at 2.31 Å", "C2": "6 Hf (3 at 2.23 and 3 at 2.40 Å)", "S": "6 Hf at 2.67 Å"}, "lowest_mixture_of_other_formulas": [{"formula": "Hf3C2S", "space_group": "P6_3/mmc", "share_of_atoms": 0.75, "formation_energy_eV_per_atom": -1.362, "structure_is_from": "OQMD"}, {"formula": "HfC", "space_group": "Fm-3m", "share_of_atoms": 0.25, "formation_energy_eV_per_atom": -1.086, "structure_is_from": "the Materials Project"}], "energy_above_that_mixture_meV_per_atom": 14}, "structure": {"cell": {"a": 3.34, "c": 22.684}, "sites": [["Hf", "4e", 0, 0, 0.1686], ["Hf", "4f", "1/3", "2/3", 0.0561], ["C", "2a", 0, 0, 0], ["C", "4f", "1/3", "2/3", 0.6193], ["S", "2c", "1/3", "2/3", 0.25]], "relaxed_in": "r²SCAN", "before_relaxation": {"source": "a calculated one from the Open Quantum Materials Database", "space_group": "P6_3/mmc", "cell": {"a": 3.341, "c": 22.755}, "sites": [["Hf", "4e", 0, 0, 0.1687], ["Hf", "4f", "1/3", "2/3", 0.0562], ["C", "2a", 0, 0, 0], ["C", "4f", "1/3", "2/3", 0.6189], ["S", "2c", "1/3", "2/3", 0.25]]}}, "notes_on_the_results": {"notes": ["Through its 3 C and 3 S, Hf1 shares a face with 1 Hf, edges with 9 Hf, and corners with 9 Hf (Hf–C/S–Hf 138 to 173°). Through its 6 C, Hf2 shares edges with 12 Hf, and corners with 6 Hf (Hf–C–Hf 173 to 180°).", "The formation energy is relative to hcp Hf, graphite and orthorhombic S₈.", "The relaxed crystal is itself among the listed phases, one from OQMD.", "No lower state came from starting with parallel spins.", "Its electrons could fill whole bands, but these overlap the next by at least 0.71 eV."]}, "run_times": {"relaxation_and_ground_state": ["The learned potential PET-MAD, first guess at the structure, which DFT may not use (16 atoms): 18 s on 4 vCPUs (AMD EPYC).", "r²SCAN single point, 4 runs (16 atoms): from 13 s (49 k-points, spin-polarised) to 34 s (242 k-points, spin-polarised, light settings) on 4 vCPUs, summing to 84 s.", "r²SCAN single point (16 atoms, 675 k-points): 8 s on 16 vCPUs (AMD EPYC).", "r²SCAN relaxation (16 atoms, 242 k-points, 5 steps): 11 s on 16 vCPUs (AMD EPYC).", "r²SCAN single point with band energies (16 atoms, 288 k-points, bands at 106 k-points): 19 s on 16 vCPUs (AMD EPYC).", "r²SCAN single point with density of states (16 atoms, 162 k-points, 1,296-point k-mesh for the density of states): 11 s on 16 vCPUs (AMD EPYC).", "r²SCAN+SOC single point with density of states (16 atoms, 162 k-points, 1,296-point k-mesh for the density of states): 40 s on 16 vCPUs (AMD EPYC).", "Together these used 31 vCPU-minutes."]}}